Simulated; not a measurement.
{"property": "core-level binding energies and their shifts (XPS)", "surface": "Si(111), with one H on each top Si atom", "species": "CF3COOH (trifluoroacetic acid), after a reaction on the surface. It has become C2H2F3O2 (with H from the slab, bonded to the surface's Si). Within the slab 1 Si–H bond opened.", "structure_from": "r²SCAN+rVV10 in our DFT code relaxed it, after a search with a learned potential. That search was for the whole adsorbate and met this product on the way, so other products may lie lower, and the barrier to it wasn't calculated. In that functional it lies at -1.44 eV from the clean slab and the free adsorbate.", "series": ["Core levels of the products of the adsorption of the carboxylic acids, RCOOH, on Si(111), with one H on each top Si atom, changing the group R"], "slab": "The slab was cut from the bulk crystal, with 3 bilayers and an H-capped back. The lowest bilayer and its H are held. Here its cell has 54 Si, 19 H, 2 O, 2 C and 3 F in all, on 1.15 nm², which makes 0.87 of the added species per nm².", "definition": "A binding energy is the energy that takes one electron out of that atom's core shell, with the other electrons relaxed and the nuclei held, as in the main line of an X-ray photoelectron spectrum (XPS). It counts from the clean face's vacuum level, with the substrate's own lines held where they are on the clean face, as spectra are aligned in practice. A measured spectrum counts from the sample's Fermi level, and so lies several eV lower, so it's the distances between the lines here, the substrate's included, that compare with one. A shift is this line less the other, so that a positive one is a higher binding energy. Its initial-state part is the change in the depth of the shell's Kohn–Sham level without a hole, and its final-state part is the rest, which is negative where the hole is better screened. Satellites, multiplets and vibrations are left out.", "method": "Plane-wave PAW DFT in VASP 6.6.1, in r²SCAN, HSE06 and PBEsol, all on that one structure, with a cutoff of 450 eV, real-space projectors, Gaussian smearing of 0.05 eV, a shifted 2×2 mesh, and the Coulomb kernel cut off across the vacuum. The PAW files are Si_GW, H, O, C and F. Each energy is the difference of two self-consistent total energies, with and without the hole (ΔSCF). The hole is spherical and has no spin, and the rest of the core is frozen. The runs have no spin. The electron leaves the slab. Our own classical correction turns the thin slab, with a hole in every cell, into a thick solid with one hole. It treats the hole as a charge in a layered dielectric (after Komsa and Pasquarello, Phys. Rev. Lett. 110, 095505, 2013), whose permittivity is the slab's own answer to a field in r²SCAN. With a hole the bands' fillings are held, with few or no empty bands, so VASP's warnings of too few bands and of their order are expected. The energy is minimised until a step gains under 3 meV, or for at most 16 steps (twice, if those still gain over 30), in PBEsol from the ground state's orbitals, and then in each other functional from the last one's. That aims at the state which grows out of the ground state, though where the hole pulls an empty level down, electrons can drift into it. HSE06 took one point of that mesh, plus r²SCAN's change from there to the whole mesh. Charges are Bader's, from critic2, and count the hole's own. They're only a rough guide to a shift, since a hole makes its atom's basin swell, and the border between two atoms of one element moves easily. So a species' gain of Bader electrons overstates what the hole draws from the slab, most of all where its atom is bonded to the surface. A bond here is a distance within about 0.4 Å of the sum of two covalent radii.", "scale": "The calculation gives only differences, so each functional is made to match one measured line of each element, which no shift depends on: O 1s at 539.9 eV in H2O gas (as given by Ozaki et al., 2016); F 1s at 694.31 eV in HF gas (as given by Beach, 1985); C 1s at 290.84 eV in CH4 gas (as given by Wang and Chong, 2025); Si 2p3/2 at 107.1 eV in SiH4 gas (our estimate from the 107.3 eV that Ozaki et al., 2016 give for Si 2p, which we take for the doublet's centre).", "known_errors": "Our lab check was on bare and ended faces of Si, Ge, diamond and SiC, small organic molecules on Si and Ge, and bare III–V faces. r²SCAN missed 31 measured shifts between two lines of one element in one sample by 0.12 eV on average, or 25% of their mean size (HSE06 by 0.12 eV and PBEsol by 0.14 eV), and by 0.6 at most, and had the right sign in 24 of the 25 of 0.2 eV or more. It missed 6 distances between lines of unlike elements by 0.17 eV on average, or 0.06% (HSE06 by 0.16 eV and PBEsol by 0.24 eV), and by 0.3 at most. In a change of those from one species or surface to another it missed by 0.23 eV, or 25% of the changes' mean size. That met our own marks. On the molecules by which we chose the PAW files, r²SCAN's shifts differed on average from those of all-electron PySCF, whose whole core relaxes, by 0.03 eV for O (2%; 8 molecules; 0.05 eV in the final-state part alone), 0.03 eV for F (3%; 8 molecules; 0.01 eV in the final-state part alone), 0.05 eV for C (1%; 10 molecules; 0.03 eV in the final-state part alone) and 0.18 eV for Si (7%; 6 molecules; 0.11 eV in the final-state part alone). In tests on a few insulators and semiconductors, a line moved by 0.03 eV on average and 0.16 at most with the holes twice as far apart, at the same coverage (21 holes, in PBEsol); by 0.03 eV on average and 0.10 at most with a thicker slab (9 holes, in PBEsol); by 0.01 eV on average and 0.08 at most with a finer k-mesh (15 holes, in PBEsol); by 0.03 eV on average and 0.13 at most with a cutoff of 600 eV and exact projectors (9 holes, in r²SCAN). No shift of a surface species from a free molecule was checked against measurements, and such a one also has the error of the face's vacuum level. The lines are for this coverage, and include the field of the species in the other cells. In three PBEsol tests outside metals, a quarter of the coverage moved a line by 0.14 to 0.37 eV, or 14 to 27% of the species' change to the vacuum level. A line also depends on its structure: bonds 0.02 Å shorter moved one molecule's Hf 4f by 0.22 eV.", "substrate": {"about": "Its own lines are of a hole on one atom near the clean slab's middle, which is only 4 Å under its outermost atoms, moved by their initial-state shifts to the mean of that element's atoms there.", "binding_energy_eV": {"Si 2p3/2": {"r²SCAN": 103.99, "HSE06": 104.06, "PBEsol": 104.13}}, "electronic_permittivity_in_the_slab's_middle_in_r²SCAN": 10.7, "change_of_the_vacuum_level_from_the_clean_face's_in_r²SCAN_eV": 0.3}, "lines": [{"line": "O 1s", "atom": "O1", "which_is": "O in C2H2F3O2, bonded to C, and to Si of the surface", "atoms_like_it_with_itself": 1, "bond_lengths_ang": {"C": [1.4], "surface Si": [1.68]}, "height_over_the_clean_face's_outermost_heavy_atom_ang": 1.7, "binding_energy_eV": {"r²SCAN": 536.87, "HSE06": 536.83, "PBEsol": 536.88}, "shifts": [{"from": "free CF3COOH's O bonded to C", "eV": {"HSE06": -2.67}, "initial-state_part_in_r²SCAN_eV": -0.15, "final-state_part_in_r²SCAN_eV": -2.45}], "in_r²SCAN": {"bader_charge_without_and_with_the_hole_e": [-1.39, -0.81], "species'_gain_of_bader_electrons_with_the_hole": 0.2, "correction_for_the_hole's_images_already_included_eV": 2.72}}, {"line": "F 1s", "atom": "F2", "which_is": "F in C2H2F3O2, bonded to C", "atoms_like_it_with_itself": 3, "bond_lengths_ang": {"C": [1.34]}, "height_over_the_clean_face's_outermost_heavy_atom_ang": 3.5, "binding_energy_eV": {"r²SCAN": 692.82, "HSE06": 692.82, "PBEsol": 692.77}, "shifts": [{"from": "free CF3COOH's F bonded to C", "eV": {"r²SCAN": -1.75, "HSE06": -1.8, "PBEsol": -1.77}, "initial-state_part_in_r²SCAN_eV": -0.44, "final-state_part_in_r²SCAN_eV": -1.31}], "in_r²SCAN": {"bader_charge_without_and_with_the_hole_e": [-0.67, 0.07], "species'_gain_of_bader_electrons_with_the_hole": 0.09, "range_of_the_like_atoms'_initial-state_shifts_from_this_one_eV": [-0.03, 0.04], "correction_for_the_hole's_images_already_included_eV": 3.2}}, {"line": "C 1s", "atom": "C3", "which_is": "C in C2H2F3O2, bonded to H, 2 O and C", "atoms_like_it_with_itself": 1, "bond_lengths_ang": {"H": [1.1], "O": [1.39, 1.4], "C": [1.53]}, "binding_energy_eV": {"r²SCAN": 293.24, "HSE06": 293.34, "PBEsol": 293.1}, "shifts": [{"from": "free CF3COOH's C bonded to 2 O and C", "eV": {"r²SCAN": -3.16, "HSE06": -3.31, "PBEsol": -3.14}, "initial-state_part_in_r²SCAN_eV": -0.97, "final-state_part_in_r²SCAN_eV": -2.19}], "in_r²SCAN": {"bader_charge_without_and_with_the_hole_e": [1.21, 0.02], "species'_gain_of_bader_electrons_with_the_hole": 0.16, "correction_for_the_hole's_images_already_included_eV": 2.93}}, {"line": "O 1s", "atom": "O4", "which_is": "O in C2H2F3O2, bonded to H and C", "atoms_like_it_with_itself": 1, "bond_lengths_ang": {"H": [0.97], "C": [1.39]}, "height_over_the_clean_face's_outermost_heavy_atom_ang": 2.9, "binding_energy_eV": {"r²SCAN": 538.24, "HSE06": 538.23, "PBEsol": 538.2}, "shifts": [{"from": "free CF3COOH's O bonded to H and C", "eV": {"r²SCAN": -3.12, "HSE06": -3.15, "PBEsol": -3.12}, "initial-state_part_in_r²SCAN_eV": -1.48, "final-state_part_in_r²SCAN_eV": -1.64}], "in_r²SCAN": {"bader_charge_without_and_with_the_hole_e": [-1.18, -0.73], "species'_gain_of_bader_electrons_with_the_hole": 0.12, "correction_for_the_hole's_images_already_included_eV": 2.98}}, {"line": "C 1s", "atom": "C5", "which_is": "C in C2H2F3O2, bonded to 3 F and C", "atoms_like_it_with_itself": 1, "bond_lengths_ang": {"F": [1.34, 1.34, 1.34], "C": [1.53]}, "height_over_the_clean_face's_outermost_heavy_atom_ang": 3.8, "binding_energy_eV": {"r²SCAN": 297.03, "HSE06": 297.24, "PBEsol": 296.83}, "shifts": [{"from": "free CF3COOH's C bonded to 3 F and C", "eV": {"r²SCAN": -2.1, "HSE06": -2.14, "PBEsol": -2.09}, "initial-state_part_in_r²SCAN_eV": -0.71, "final-state_part_in_r²SCAN_eV": -1.39}], "in_r²SCAN": {"bader_charge_without_and_with_the_hole_e": [1.83, 0.9], "species'_gain_of_bader_electrons_with_the_hole": 0.11, "correction_for_the_hole's_images_already_included_eV": 3.2}}, {"line": "Si 2p3/2", "atom": "Si6", "which_is": "surface Si bonded to 3 Si, and to O of the species", "atoms_like_it_with_itself": 1, "bond_lengths_ang": {"Si": [2.34, 2.35, 2.35], "species O": [1.68]}, "height_over_the_clean_face's_outermost_heavy_atom_ang": 0.0, "binding_energy_eV": {"r²SCAN": 104.88, "HSE06": 104.95, "PBEsol": 104.91}, "shifts": [{"from": "the substrate's own line", "eV": {"r²SCAN": 0.88, "HSE06": 0.89, "PBEsol": 0.79}, "initial-state_part_in_r²SCAN_eV": 0.55, "final-state_part_in_r²SCAN_eV": 0.33}], "in_r²SCAN": {"bader_charge_without_and_with_the_hole_e": [0.79, -0.36], "correction_for_the_hole's_images_already_included_eV": 2.41}}], "agreement_of_the_functionals": {"shifts_whose_sign_they_agree_on": 6, "shifts_whose_sign_they_disagree_on": 0, "their_mean_span": "0.08 eV, or 3% of the shifts' mean size"}, "clean_face's_top_atoms'_binding_energies_in_r²SCAN_eV": ["Si bonded to H and 3 Si, 0.0 Å deep: 104.18", "Si bonded to 4 Si, 0.8 Å deep: 104.00"], "structure": {"about": "In Å, with z along the outward normal. The atoms with lines are numbered, and the rest of the species and the slab's nearest atoms follow.", "cell_ang": [[11.531, 0.0, 0.0], [-5.766, 9.986, 0.0], [0.0, 0.0, 24.0]], "atoms": ["O1 0.00 0.00 0.00", "F2 -1.88 0.65 1.84", "C3 0.26 1.04 0.89", "O4 1.61 1.13 1.22", "C5 -0.58 0.77 2.14", "Si6 0.05 0.16 -1.67", "H -0.03 2.02 0.50", "F -0.19 -0.37 2.74", "F -0.45 1.77 3.03", "H 1.89 0.28 1.59", "Si 0.05 -2.05 -2.44", "Si 1.98 1.29 -2.39", "Si -1.87 1.30 -2.42", "H -1.88 3.53 -0.17", "H 1.98 3.56 -0.16", "H 3.95 0.17 -0.16", "H -3.81 0.19 -0.16", "Si -1.87 3.52 -1.67", "Si 1.98 3.52 -1.65"]}, "run_times": ["the ground state of a slab in VASP, in PBEsol and then r²SCAN, with its answer to a field (80 atoms): 637 s on 16 vCPUs (AMD EPYC).", "the ground state of a slab in VASP, in PBEsol and then r²SCAN and then HSE06 (80 atoms): 495 s on 16 vCPUs (Intel Xeon).", "a core hole of a slab in VASP, in PBEsol and then r²SCAN, 6 runs (80 atoms): 278 to 464 s each on 16 vCPUs (AMD EPYC, Intel Xeon).", "a core hole of a slab in VASP, in PBEsol and then r²SCAN and then HSE06, 6 runs (80 atoms): 297 to 616 s each on 16 vCPUs (AMD EPYC, Intel Xeon)."]}